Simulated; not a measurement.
{"formula": "Pb2SnS2Cl2", "space_group": "C2/m", "property": "spin–orbit splittings at the band edges", "method": {"name": "r²SCAN with spin–orbit coupling", "program": "dft", "known_error": "In our tests on 11 semiconductors with no atom heavier than tellurium, r²SCAN's split-off energies were typically 5% under the measured ones (in Carrier and Wei, arXiv:cond-mat/0403409), while its gaps are usually too narrow, and its spin splittings have had only one test against measurement (Sakano et al., arXiv:1205.3005)."}, "notes": ["The bands, and so the gap, were made self-consistent with spin–orbit coupling, with no atom moved.", "The crystal has an inversion, which with time reversal keeps every level twofold, so no band's spins are split.", "Coordinates of k are in the reciprocal axes of the conventional cell.", "The remaining notes are on the crystal's structure and ground state.", "Without spin–orbit coupling, the gap in r²SCAN+rVV10 of a compound of Pb, Bi or Po can be far wider than the real one, as it is in PbTe and Bi₂Te₃.", "With spin–orbit coupling a gap in r²SCAN+rVV10 is usually too narrow, so it needn't be nearer the real one than the gap without."], "structure": {"cell": {"a": 14.489, "b": 4.095, "c": 7.568, "beta": 115.11}, "sites": [["Pb", "4i", 0.1551, 0, 0.5782], ["Sn", "2a", 0, 0, 0], ["S", "4i", 0.2081, 0, 0.2648], ["Cl", "4i", 0.4766, 0, 0.2423]], "relaxed_in": "r²SCAN+rVV10", "starting_structure": "a calculated one from the Alexandria database"}, "values": {"r²SCAN_gap_without_the_coupling_eV": 1.44, "r²SCAN_gap_with_the_coupling_eV": 1.2, "valence_top_at": "near k = (0, 0.06, 0.5)", "conduction_bottom_at": "zone-boundary point k = (1, 0, −0.5)", "valence_spin_splitting_meV": 0, "valence_spin_splitting_coefficient_α_eV_Å": 0, "conduction_spin_splitting_meV": 0, "conduction_spin_splitting_coefficient_α_eV_Å": 0}, "ground_state": {"method": "r²SCAN+rVV10", "program": "dft", "energy_above_hull_meV_per_atom": 116, "magnetic_order": "none"}, "notes_on_the_results": {"notes": ["Without the coupling, neither edge is a threefold level that lies clear of the other bands, so no split-off energy is given."]}, "run_times": {"this_property": ["r²SCAN single point, 2 runs (7 atoms): 7 s (48 k-points) and 12 s (200 k-points) on 4 vCPUs (Intel Xeon).", "r²SCAN single point with band energies, 3 runs (7 atoms, 48 k-points): from 11 s (bands at 43 k-points) to 16 s (bands at 88 k-points) on 4 vCPUs (Intel Xeon), summing to 40 s.", "r²SCAN+SOC single point with band energies (7 atoms, 48 k-points, with a search for the band edges over many further k-points): 14 s on 16 vCPUs (Intel Xeon).", "Together these used 7.7 vCPU-minutes."]}}